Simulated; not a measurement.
{"formula": "MgNiO2", "space_group": "I4_1/amd", "property": "effective masses", "method": {"name": "r²SCAN+U without spin–orbit coupling or phonons, as the bare bands' conductivity masses, averaged over each edge's carriers at 300 K", "program": "The DFT code and BoltzTraP2 26.3.1", "known_error": "We have no test on magnets, whose masses depend strongly on the functional and the U."}, "notes": ["A carrier's mass is the harmonic mean over directions.", "The distance to the next band is the least at one k-point, among the states within 0.1 eV of the edge.", "The masses are averaged over magnetic domains.", "The moments are held in their order, which a real crystal may have lost at 300 K. Another order, even of nearly the same energy, can halve or double a heavy mass.", "These masses can depend strongly on the U, and with the same U two codes differed by a quarter in one of our tests. Real carriers in such a crystal may hop as small polarons, which are left out.", "The remaining notes are on the crystal's structure and ground state.", "In our tests on oxides of divalent Mn or Ni, the gap in r²SCAN with a U was mostly too narrow, by up to 1.8 eV.", "r²SCAN+U can choose the wrong magnetic order, or give one to a crystal that really has none."], "structure": {"origin_choice": 2, "cell": {"a": 4.191, "c": 8.371}, "sites": [["Mg", "4a", 0, 0.75, 0.125], ["Ni", "4b", 0, 0.25, 0.375], ["O", "8e", 0, 0.25, 0.1244]], "relaxed_in": "r²SCAN+U (U = 2.4 eV on Ni)", "starting_structure": "a calculated one from the Alexandria database"}, "values": {"electron_mass_mₑ": 2.3, "electron_masses_by_direction_mₑ": {"in the ab plane": 1.6, "along c": 14}, "electron_density_of_states_mass_mₑ": 4.3, "effective_density_of_conduction_states_at_300_K_per_cm3": 2.2e+20, "distance_to_the_next_conduction_band_of_its_spin_eV": 0.06, "hole_mass_mₑ": 1.8, "hole_masses_by_direction_mₑ": {"in the ab plane": 1.6, "along c": 2.7}, "hole_density_of_states_mass_mₑ": 7.5, "effective_density_of_valence_states_at_300_K_per_cm3": 5.2e+20, "distance_to_the_next_valence_band_of_its_spin_eV": 0.0}, "ground_state": {"method": "r²SCAN+U", "program": "dft", "energy_above_hull_meV_per_atom": 0, "magnetic_order": "antiferromagnetic"}, "notes_on_the_results": {"notes": ["The magnetic cell is twice as large as the crystal's primitive cell. That folds the bands, so the next band can be the same one, brought from another wavevector."]}, "run_times": {"this_property": ["r²SCAN+U single point with band energies, 6 runs (16 atoms, 300 k-points, spin-polarised): from 8 s (bands at 1 k-point) to 35 s (bands at 261 k-points) on 16 vCPUs (AMD EPYC), summing to 2.4 min.", "BoltzTraP2, band interpolation and Boltzmann transport (16 atoms, 16 bands, 644 irreducible k-points): 17 s on 4 vCPUs (AMD EPYC).", "Together these used 40 vCPU-minutes."]}}